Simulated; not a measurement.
{"formula": "SiTe2", "space_group": "P-3m1", "property": "band gap", "method": {"name": "HSE06, without phonons or spin–orbit coupling, but for the values that name the coupling", "program": "dft", "known_error": "In our tests HSE06 closed several narrow gaps, of up to 0.3 eV, and an optical one of 0.75 eV. A zero can also be false where the real crystal has a lower symmetry."}, "notes": ["The calculation keeps the crystal's symmetry, so it could miss a gap that needs orbitals or charges to order, or atoms to pair.", "The remaining notes are on the crystal's structure and ground state.", "A real form can lie above another if it is made at high pressure or temperature. DFT can also misrank two forms, as r²SCAN puts rutile above anatase, and hcp Co above bcc."], "structure": {"cell": {"a": 3.788, "c": 6.74}, "sites": [["Si", "1a", 0, 0, 0], ["Te", "2d", "1/3", "2/3", 0.2386]], "relaxed_in": "r²SCAN+rVV10", "starting_structure": "a calculated one from the Materials Project"}, "values": {"band_gap_eV": 0.0, "band_gap_with_spin_orbit_eV": 0.0}, "ground_state": {"method": "r²SCAN+rVV10", "program": "dft", "energy_above_hull_meV_per_atom": 122, "band_gap_eV": 0.0, "band_gap_with_spin_orbit_eV": 0.0, "magnetic_order": "none"}, "notes_on_the_results": {"notes": ["When HSE06 is made self-consistent with spin–orbit coupling, there is still no gap.", "The remaining notes are on the crystal's structure and ground state.", "The crystal lies 122 meV per atom above another structure of this formula, one built by analogy with a form of SiS₂, in space group P2_1/c, whose strongest bonds, judged by their lengths, form a three-dimensional network."]}, "run_times": {"this_property": ["HSE06 single point with band energies (3 atoms, 196 k-points, bands at 2 k-points): 15 s on 16 vCPUs (AMD EPYC).", "r²SCAN+SOC single point with band energies (3 atoms, 375 k-points, with a search for the band edges): 40 s on 4 vCPUs (AMD EPYC).", "HSE06+SOC single point with band energies (3 atoms, 196 k-points, bands at 3 k-points): 2.0 min on 16 vCPUs (AMD EPYC).", "r²SCAN single point, 2 runs (3 atoms): 2 s (144 k-points) and 25 s (3,000 k-points) on 4 vCPUs.", "r²SCAN single point with band energies (3 atoms, 648 k-points, bands at 320 k-points): 5 s on 4 vCPUs (AMD EPYC).", "Together these used 41 vCPU-minutes."]}}